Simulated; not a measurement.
{"formula": "Sr2RhAuAl4", "space_group": "Amm2", "property": "Mössbauer parameters", "of": {"nucleus": "197Au"}, "method": {"name": "r²SCAN", "program": "dft", "known_error": "Those of linear gold(I) were 11 to 38% too small, and those of square-planar gold(III) up to 1.9 mm/s off, most of all where the measured one is near zero."}, "notes": ["Spin–orbit coupling is left out, which can move the gradients at and beside Au. In our tests it moved some heavy elements' by next to nothing, and Bi's in Bi₂Se₃ by over half.", "The line was fitted to shifts from −1.47 to +2.45 mm/s, so one outside that range may be further off."], "values": {"sites": {"Au": {"isomer_shift_mm_per_s": null, "quadrupole_splitting_mm_per_s": 2.14, "Vzz_1e21_V_per_m2": 19.4, "asymmetry": 0.5, "Vzz_axis": "along c"}}}, "structure": {"cell": {"a": 7.442, "b": 4.234, "c": 11.505}, "sites": [["Sr", "2a", 0, 0, 0], ["Sr", "2b", 0.5, 0, 0.0946], ["Rh", "2a", 0, 0, 0.2652], ["Au", "2b", 0.5, 0, 0.8206], ["Al", "4c", 0.1801, 0, 0.7269], ["Al", "4c", 0.3015, 0, 0.3654]], "relaxed_in": "r²SCAN", "starting_structure": "a calculated one from the Open Quantum Materials Database"}, "ground_state": {"method": "r²SCAN", "program": "dft", "energy_above_hull_meV_per_atom": 30, "magnetic_order": "none"}, "notes_on_the_results": {"notes": ["The parameters are for atoms at rest. Velocities are for the γ ray of 77.3 keV. The splitting has the sign of eQVzz, for the ground level's tabulated quadrupole moment Q of +547 mb (Stone, IAEA, INDC(NDS)-0833, 2021).", "At Au the isomer shift comes out as +5.56 mm/s.", "By Löwdin's projections in the DFT code, Au's d orbitals hold 9.53 electrons, and dxy + dx²−y² − (dxz + dyz)/2 − dz² is −0.07, with z along the axis of Vzz. These counts move charge from anions to cations, so they compare only between sites with like neighbours, and to about 0.03 electron. A positive imbalance makes Vzz more positive, but uneven p orbitals, which aren't counted, often outweigh it.", "The isomer shift is against a source in Pt, from the density at the nucleus by a straight line that is fitted to the measured shifts of 12 sites. It misses those by nearly a fifth of their range, so the shift isn't given as a value."]}, "run_times": {"this_property": ["r²SCAN single point with electric field gradients (8 atoms, 2,240 k-points): 2.7 min on 4 vCPUs (Intel Xeon).", "r²SCAN single point with electric field gradients on a coarser k-mesh as a check (8 atoms, 1,120 k-points): 45 s on 4 vCPUs (Intel Xeon).", "r²SCAN single point (8 atoms, 540 k-points): 36 s on 4 vCPUs (AMD EPYC).", "Together these used 16 vCPU-minutes."]}}